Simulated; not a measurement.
{"material": "amorphous SiO₂/largely crystalline HfO₂ with an oxide layer of 75% In and 25% Sr", "family": "dipole layers between amorphous silica and largely crystalline hafnia", "design": {"dopant": "In", "codopant": "Sr", "share": 25}, "added_cations_1e14_per_cm2": {"In": 5.44, "Sr": 1.81}, "method": "Learned potentials made this structure. NEP89 quenched the two films, and PET-MAD relaxed them, and then, with every mass set to 25 u, melted the middle of the stack at 5000 K, held it at 3200 K for 4.5 ps, cooled it to 1400 K in 9 ps and then to 100 K, and relaxed it. r²SCAN at 500 eV (PAW, Γ point, dipole correction) then relaxed it for up to 12 steps, towards 0.12 eV/Å. Atoms tagged 0 stayed where the potentials put them, and those tagged 2 moved as one body. The undoped stacks' and crystalline oxides' values were calculated beforehand in the DFT code, with the same PAW files. A threshold shift is the vacuum step of a blank, which is the same stack with a layer of HfO₂, less this stack's.", "check_against_measurements": "This method missed its check: for six elements, differences between mean shifts were 0.32 V off, where 0.25 was allowed and predicting no change gives 0.44. That supports a large change's direction, and not its size. The other quantities are unchecked. No measured shift was compared for In. Measured with Sr alone, in other stacks: the most negative of five caps of unknown dose (Kirsch et al., Applied Physics Letters, 2008), whose shifts were 0.25 to 0.6 V in size (Sivasubramani et al., VLSI Symposium 2007).", "limits": "There is no silicon channel, gate metal or fixed charge, and the layer was put at the interface by hand. The potentials have no explicit long-range electrostatics. PET-MAD's energies favour large dipoles more than r²SCAN's do, so it probably exaggerates differences between layers. The slab's free faces can set its gap. The melt's height is fixed by an assumed volume for each oxide, which the added thickness mostly repeats.", "note": "This is one small glass. Its step scatters from glass to glass by 0.6 to 1.2 V, depending on the layer, so only the mean of many is a prediction. A state's shares are as the DFT code divides it among the atoms, and another division would give other shares.", "zero_of_the_shifts": "The blank only adds HfO₂ to HfO₂, which should shift nothing, yet its vacuum step lies 0.26 ± 0.05 V from that of the stack with no layer, for an unknown cause. So the zero of these shifts is unsure by about that much, and those from the blank were mostly more negative than the measured ones.", "threshold_shift_of_all_cells_V": {"mean": -0.549, "standard_error": 0.076, "cells": 127, "mean_from_the_stack_with_no_layer": -0.278}, "r2SCAN": {"vacuum_step_hafnia_less_silica_eV": -1.394, "slab_gap_eV": 3.402, "highest_filled_state_shares": {"Si": 0.0, "O": 0.95, "Hf": 0.04, "In": 0.01, "Sr": 0.0}, "lowest_empty_state_shares": {"Si": 0.02, "O": 0.56, "Hf": 0.13, "In": 0.28, "Sr": 0.01}, "threshold_shift_V": -0.132, "largest_force_left_eV_per_angstrom": 0.076, "dopants": {"In": {"effective_coordination_number": 4.77, "oxygen_bond_angstrom": 2.124, "share_of_its_oxygens_on_Si": 0.38, "share_of_its_oxygens_on_Hf": 0.81}, "Sr": {"effective_coordination_number": 5.98, "oxygen_bond_angstrom": 2.533, "share_of_its_oxygens_on_Si": 0.29, "share_of_its_oxygens_on_Hf": 0.86}}, "Si_O_Si_bridges": 42, "oxygens_on_one_Si": 12, "O_O_bonds": 0}, "structure_from_the_learned_potentials": {"cell_angstrom": [10.5, 10.5, 29.0], "elements": "Si Si O O Si O Si O Si Si O O O O O O Si O O Si O O Si O O O O O Si O O O O Si O O Si Si O O Si O Si Si O O Si Si O O O O O O Si O O O O O O O Si O O Si O Si Si O O Si O O O Hf Hf O Hf Hf O Hf Hf O O O O O O Hf O O O O O O O O O Hf Hf O O O Hf Hf O O O Hf O O O O Hf O Hf O O Hf Hf O Hf Hf Hf Hf O O O O O Hf O Hf O O O O O Hf O O O Hf O In O Sr In O O In O O O O In Sr In O O O In", "tags": "1010111100011110001000011011000000011001111000111010100111000110000100011122122211121221221112212221211211121222212111221211212111222211212111221111111111111111111", "positions_angstrom": [[4.391, 6.264, 14.22], [3.743, 7.962, 6.15], [4.381, 3.42, 12.934], [6.683, 7.696, 8.045], [8.998, 8.607, 12.277], [1.246, 7.759, 9.518], [9.159, 6.189, 14.292], [2.703, 5.605, 9.175], [7.82, 4.75, 7.203], [2.595, 2.684, 7.479], [5.491, 1.182, 6.316], [4.361, 0.053, 13.578], [5.255, 5.242, 15.156], [0.025, 5.942, 15.153], [6.427, 9.619, 9.906], [7.615, 5.301, 8.721], [2.109, 6.927, 8.459], [10.08, 1.79, 8.315], [6.254, 6.953, 10.428], [6.416, 6.373, 8.929], [4.412, 10.348, 8.278], [3.906, 3.559, 7.798], [4.159, 0.345, 6.742], [8.598, 4.833, 13.637], [9.538, 9.908, 13.133], [9.396, 4.462, 7.039], [6.658, 4.422, 11.856], [4.634, 0.716, 10.854], [6.806, 7.455, 6.433], [1.114, 6.364, 7.327], [6.284, 1.548, 8.812], [2.072, 2.208, 8.915], [2.573, 7.153, 5.297], [4.028, 4.717, 8.919], [5.128, 5.672, 8.266], [8.079, 6.582, 15.46], [10.467, 8.742, 9.379], [6.64, 1.864, 7.247], [7.368, 5.939, 6.177], [4.635, 5.957, 12.635], [4.039, 10.194, 12.02], [9.207, 3.477, 11.568], [0.099, 2.819, 12.068], [9.496, 8.738, 6.505], [3.752, 9.564, 5.85], [1.523, 3.654, 6.806], [7.961, 3.804, 12.564], [0.741, 1.343, 9.359], [4.508, 4.284, 10.41], [0.493, 5.216, 5.11], [9.641, 8.63, 10.777], [6.892, 3.44, 6.97], [6.996, 0.006, 14.695], [9.544, 8.254, 8.066], [1.056, 6.641, 5.735], [7.394, 8.605, 12.136], [0.652, 10.22, 9.256], [0.498, 1.717, 10.921], [3.296, 7.754, 7.714], [2.926, 1.389, 6.588], [8.011, 1.134, 6.85], [10.412, 1.87, 13.424], [5.035, 4.507, 11.929], [10.473, 7.84, 5.552], [5.292, 7.533, 5.817], [9.605, 1.288, 6.821], [10.063, 10.273, 6.44], [5.425, 0.327, 9.478], [0.107, 3.94, 6.102], [7.954, 8.522, 5.963], [10.096, 2.412, 5.713], [6.207, 8.467, 11.039], [5.852, 2.102, 20.213], [8.788, 8.786, 19.739], [1.884, 4.024, 22.073], [8.603, 0.523, 23.455], [3.861, 9.529, 15.294], [4.602, 7.529, 21.88], [3.356, 0.526, 23.465], [6.017, 2.275, 22.355], [7.346, 8.025, 17.475], [1.59, 6.532, 16.333], [3.0, 3.188, 17.474], [9.854, 4.028, 21.869], [2.611, 8.224, 16.257], [9.853, 0.526, 21.873], [4.652, 2.279, 23.831], [6.335, 9.483, 20.097], [4.602, 0.529, 21.877], [0.77, 5.776, 22.355], [3.18, 2.901, 15.548], [7.936, 2.467, 15.881], [9.89, 0.73, 18.884], [9.851, 7.527, 21.87], [1.883, 7.527, 22.075], [7.349, 0.648, 18.279], [9.901, 2.278, 23.829], [7.461, 9.276, 23.879], [7.46, 5.771, 23.884], [8.582, 1.114, 14.417], [6.017, 9.276, 22.357], [1.243, 3.881, 12.403], [6.879, 5.005, 17.662], [2.21, 2.276, 23.89], [0.167, 7.474, 19.563], [1.434, 0.773, 19.66], [0.032, 7.349, 17.494], [2.211, 9.276, 23.89], [0.858, 9.344, 20.199], [3.355, 7.526, 23.467], [7.132, 0.525, 22.063], [4.602, 4.033, 21.879], [1.882, 0.526, 22.077], [3.353, 0.289, 19.382], [0.77, 2.275, 22.358], [0.659, 5.683, 20.282], [8.877, 2.119, 17.558], [5.126, 7.336, 18.423], [9.902, 9.272, 23.829], [8.606, 7.522, 23.456], [8.325, 0.123, 20.042], [7.459, 2.273, 23.878], [5.174, 0.66, 18.93], [7.09, 7.529, 19.448], [0.769, 9.275, 22.358], [3.87, 6.49, 19.632], [7.133, 4.026, 22.065], [2.012, 10.338, 14.915], [8.065, 3.026, 19.28], [4.048, 4.621, 18.94], [7.129, 7.523, 22.071], [3.355, 4.025, 23.466], [9.901, 5.773, 23.826], [8.605, 4.023, 23.454], [1.75, 1.678, 17.851], [9.878, 3.909, 17.628], [4.652, 5.776, 23.841], [4.97, 2.474, 17.848], [2.209, 5.776, 23.886], [6.043, 3.91, 19.165], [2.23, 7.256, 18.996], [6.078, 5.801, 20.242], [4.654, 9.278, 23.836], [6.015, 5.773, 22.362], [0.812, 2.499, 20.319], [1.06, 0.076, 13.124], [2.794, 5.957, 14.538], [0.805, 9.852, 16.886], [7.205, 9.859, 16.584], [4.766, 8.749, 11.711], [2.076, 4.894, 17.185], [6.051, 6.581, 16.508], [2.444, 10.068, 11.793], [4.844, 7.746, 14.792], [5.0, 10.264, 16.828], [8.783, 6.277, 19.284], [2.572, 3.918, 13.89], [5.567, 2.476, 14.947], [9.857, 4.121, 19.771], [9.317, 0.383, 16.215], [7.522, 2.422, 13.271], [9.431, 7.299, 13.138], [8.948, 5.757, 17.201]]}, "structure_after_r2SCAN": {"cell_angstrom": [10.5, 10.5, 29.0], "elements": "Si Si O O Si O Si O Si Si O O O O O O Si O O Si O O Si O O O O O Si O O O O Si O O Si Si O O Si O Si Si O O Si Si O O O O O O Si O O O O O O O Si O O Si O Si Si O O Si O O O Hf Hf O Hf Hf O Hf Hf O O O O O O Hf O O O O O O O O O Hf Hf O O O Hf Hf O O O Hf O O O O Hf O Hf O O Hf Hf O Hf Hf Hf Hf O O O O O Hf O Hf O O O O O Hf O O O Hf O In O Sr In O O In O O O O In Sr In O O O In", "tags": "1010111100011110001000011011000000011001111000111010100111000110000100011122122211121221221112212221211211121222212111221211212111222211212111221111111111111111111", "positions_angstrom": [[4.202, 6.161, 14.036], [3.743, 7.962, 6.15], [4.236, 3.319, 12.818], [6.683, 7.696, 8.045], [8.977, 8.51, 12.202], [1.251, 7.747, 9.524], [9.093, 6.018, 14.102], [2.71, 5.611, 9.182], [7.82, 4.75, 7.203], [2.595, 2.684, 7.479], [5.491, 1.182, 6.316], [4.267, 0.04, 13.485], [5.068, 5.104, 14.927], [-0.104, 5.765, 15.047], [6.434, 9.618, 9.89], [7.615, 5.301, 8.721], [2.109, 6.927, 8.459], [10.08, 1.79, 8.315], [6.234, 6.942, 10.42], [6.416, 6.373, 8.929], [4.412, 10.348, 8.278], [3.906, 3.559, 7.798], [4.159, 0.345, 6.742], [8.6, 4.628, 13.46], [9.521, 9.789, 13.073], [9.396, 4.462, 7.039], [6.552, 4.391, 11.808], [4.635, 0.724, 10.823], [6.806, 7.455, 6.433], [1.114, 6.364, 7.327], [6.284, 1.548, 8.812], [2.072, 2.208, 8.915], [2.573, 7.153, 5.297], [4.028, 4.717, 8.919], [5.128, 5.672, 8.266], [7.933, 6.418, 15.188], [10.484, 8.73, 9.351], [6.64, 1.864, 7.247], [7.368, 5.939, 6.177], [4.444, 5.871, 12.454], [3.992, 10.18, 11.926], [9.079, 3.347, 11.346], [-0.023, 2.781, 11.947], [9.496, 8.738, 6.505], [3.752, 9.564, 5.85], [1.523, 3.654, 6.806], [7.86, 3.671, 12.385], [0.757, 1.309, 9.319], [4.48, 4.147, 10.338], [0.493, 5.216, 5.11], [9.63, 8.619, 10.721], [6.892, 3.44, 6.97], [6.886, -0.181, 14.415], [9.544, 8.254, 8.066], [1.056, 6.641, 5.735], [7.377, 8.563, 12.096], [0.679, 10.194, 9.185], [0.48, 1.636, 10.882], [3.296, 7.754, 7.714], [2.926, 1.389, 6.588], [8.011, 1.134, 6.85], [10.271, 1.822, 13.292], [4.926, 4.411, 11.858], [10.473, 7.84, 5.552], [5.292, 7.533, 5.817], [9.605, 1.288, 6.821], [10.063, 10.273, 6.44], [5.432, 0.326, 9.463], [0.107, 3.94, 6.102], [7.954, 8.522, 5.963], [10.096, 2.412, 5.713], [6.186, 8.46, 11.008], [5.734, 1.862, 19.927], [8.616, 8.555, 19.496], [1.722, 3.775, 21.76], [8.441, 0.274, 23.142], [3.702, 9.383, 15.116], [4.44, 7.279, 21.567], [3.195, 0.276, 23.152], [5.856, 2.025, 22.042], [7.185, 7.838, 17.227], [1.496, 6.366, 16.291], [2.843, 2.91, 17.216], [9.692, 3.778, 21.556], [2.455, 8.084, 16.033], [9.691, 0.277, 21.56], [4.491, 2.029, 23.518], [6.15, 9.241, 19.797], [4.44, 0.28, 21.564], [0.608, 5.526, 22.042], [3.05, 2.62, 15.308], [7.75, 2.286, 15.646], [9.729, 0.462, 18.613], [9.69, 7.277, 21.557], [1.721, 7.278, 21.762], [7.201, 0.416, 17.992], [9.739, 2.028, 23.516], [7.299, 9.027, 23.566], [7.298, 5.522, 23.571], [8.447, 0.964, 14.174], [5.856, 9.026, 22.044], [1.084, 3.867, 12.3], [6.759, 4.809, 17.396], [2.048, 2.026, 23.577], [-0.037, 7.244, 19.291], [1.265, 0.523, 19.35], [-0.193, 7.194, 17.254], [2.049, 9.026, 23.576], [0.739, 9.066, 19.881], [3.193, 7.276, 23.154], [6.97, 0.276, 21.75], [4.441, 3.783, 21.566], [1.72, 0.276, 21.764], [3.189, 0.07, 19.056], [0.608, 2.026, 22.045], [0.521, 5.452, 19.974], [8.751, 1.903, 17.273], [4.95, 7.087, 18.125], [9.74, 9.022, 23.516], [8.444, 7.272, 23.143], [8.153, -0.099, 19.745], [7.297, 2.023, 23.565], [5.029, 0.41, 18.668], [6.935, 7.282, 19.168], [0.607, 9.025, 22.045], [3.702, 6.237, 19.318], [6.971, 3.776, 21.752], [1.893, 10.224, 14.719], [7.919, 2.789, 18.985], [3.895, 4.393, 18.638], [6.967, 7.274, 21.758], [3.193, 3.776, 23.153], [9.739, 5.523, 23.513], [8.444, 3.773, 23.141], [1.54, 1.418, 17.543], [9.754, 3.682, 17.339], [4.49, 5.527, 23.528], [4.84, 2.254, 17.584], [2.047, 5.526, 23.573], [5.897, 3.664, 18.845], [2.058, 6.872, 18.476], [5.904, 5.561, 19.941], [4.492, 9.028, 23.522], [5.853, 5.524, 22.049], [0.66, 2.256, 20.007], [0.997, 0.085, 12.936], [2.625, 5.856, 14.4], [0.6, 9.635, 16.583], [7.056, 9.647, 16.294], [4.736, 8.74, 11.65], [1.916, 4.576, 16.858], [5.941, 6.392, 16.237], [2.411, 10.035, 11.648], [4.691, 7.638, 14.569], [4.878, 10.081, 16.614], [8.628, 6.045, 19.011], [2.422, 3.821, 13.79], [5.399, 2.167, 14.676], [9.72, 3.88, 19.466], [9.174, 0.237, 15.954], [7.395, 2.266, 13.022], [9.394, 7.145, 12.972], [8.821, 5.516, 16.904]]}, "run_times": ["melt and quench of 2 cells with the learned potential PET-MAD, 64 runs (163 atoms): 2,027 to 4,912 s each on 4 vCPUs (AMD EPYC, Intel Xeon).", "r²SCAN relaxation, 127 runs (163 atoms): 136 to 1,043 s each on 16 vCPUs (AMD EPYC, Intel Xeon).", "HSE06 single point, 4 runs (163 atoms): 420 to 833 s each on 16 vCPUs (AMD EPYC, Intel Xeon)."]}